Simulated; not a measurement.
{"step": "CH3C(CH2)NH2* → CH2C(CH2)NH2* + H*", "face": "η₂-CuAl(001)", "about": "Part of a network of reactions for the thermal atomic layer deposition of CuAl on itself. The slab was cut from the crystal at rev-vdW-DF2's lattice (a = 12.064, b = 4.085, c = 6.914 Å), and is 11.3 Å thick, with its lowest 70% of atoms held and Al and Cu outermost. That cell is monoclinic, with β = 124.9°. In rev-vdW-DF2 it had the lowest surface energy of 43 endings of 6 low-index faces that aren't polar, each in its smallest cell, at chemical potentials midway between those of the film's equilibria with its two neighbouring solids. In rev-vdW-DF2's tests of this slab with Cl, CO and an adatom, a finer k-mesh than the energies' moved an energy of adsorption by up to 0.02 eV (1.6%), a wider cell (where the site was the same) by 0.01 eV (1.1%), and more held layers by 0.05 eV (3.6%), where the percentages are of those energies' mean size. The film is taken to be this form of the crystal, though it may grow in another, or be amorphous.", "method": "Plane-wave PAW DFT in our DFT code. rev-vdW-DF2 made the structures and vibrations, from starts that learned potentials proposed, and r²SCAN+rVV10, optB88-vdW and RPBE are single points on those structures. optB88-vdW is close kin to rev-vdW-DF2, so their agreement shows little, and RPBE has no dispersion, so it binds large fragments too weakly. A star marks what is adsorbed. Each fragment is alone in its cell on a clean face, where a film that grows is crowded and rough. Energies are electronic, with no zero-point energy unless they say so. The slab is Al60Cu55, with its lowest 80 atoms held, in a cell of 1.23 nm² by 27.5 Å, with a dipole correction. Its k-mesh is 2×2 shifted for structures and 3×3 shifted for energies, which are extrapolated from a Gaussian smearing of 0.2 eV. Each energy had a search for lower electronic states. rev-vdW-DF2's also tested for a magnet, and the other methods have spin only where it found one. Wavenumbers are with the slab held still, so by the reduced mass the stretch of a bond to one of its atoms is too low, by up to about half where that atom is much the lighter. Reactants and products are each at their lowest found, and apart, from runs that aren't among those timed here. Free molecules and solids were relaxed in rev-vdW-DF2 too, in cells and meshes of their own, and each method has one cutoff for them and the slab. Atoms count as bonded within 1.22 times the sum of their covalent radii plus 0.1 Å, and hollows of different stacking aren't told apart.", "search": "The learned potential PET-MAD began 18 scans and 40 guesses with the bonds half made, and refined the lowest, which it also tried at 24 other places. Another learned potential climbed from 32 copies of the lowest tops. DFT tried 3 of the lowest paths, and a lower one may exist. Moves between sites and conformers are taken to be faster than the step. One calculator jumped between all these structures, which is the likely cause of any warning on its trajectory's energy.", "known_errors": ["Against 15 barriers of small molecules on Ru, Rh, Ir and NiAl, derived from measurements (three are those of functionals that match molecular beams, one of them RPBE), the mean absolute error was 0.41 eV (46% of the mean size) in rev-vdW-DF2, 0.50 (55%) in r²SCAN+rVV10, 0.35 (39%) in optB88-vdW and 0.16 (18%) in RPBE. On average rev-vdW-DF2 put the 7 from the gas 0.56 eV (77%) too low, the 5 splittings on the surface 0.29 eV (31%) too low and the 3 recombinations 0.28 eV (22%) too high. In rev-vdW-DF2, 29 differences between them of over 0.2 eV (0.87 on average) were 58% off, and 86% had the right sign. So rev-vdW-DF2 missed our pass mark (0.2 eV and 25%, with differences under 50% off and 85% right in sign). RPBE met it. Trends between faces are barely tested. No measured case had a halogen, a precursor or a large ligand, or was on Mo or a silicide.", "A random 162 steps were searched again on PET-MAD alone, about three times as hard and from another seed. In rev-vdW-DF2 its top was over 0.1 eV lower (about 14% of a typical barrier) in 24, and that much higher in 11. Only 10 of the lower ones were converged saddles that lead to the products, and those were at most 0.5 eV lower.", "As a test of the program alone, VASP made r²SCAN+rVV10 single points on the same structures for 1099 steps of smaller fragments without spin. Its barriers differed from our DFT code's by a mean 0.004 eV (0.6% of their mean size), and by at most 0.03."], "outcome": "The top is a saddle that was converged on DFT's forces, with a negative curvature along its mode. DFT relaxations from its two sides gave the structures before and after it. Those could stop at 0.05 eV/Å, so either may be a shelf and no true minimum.", "top_above_the_reactants_eV": {"rev-vdW-DF2": 1.3, "r²SCAN+rVV10": 1.27, "optB88-vdW": 1.39, "RPBE": 1.31, "range": "0.12 eV, 9% of their mean size (0.12 eV without RPBE)"}, "top_above_the_free_molecule_eV": {"rev-vdW-DF2": -0.68, "r²SCAN+rVV10": -0.79, "optB88-vdW": -0.71, "RPBE": 0.3, "range": "1.09 eV, 176% of their mean size (0.11 eV without RPBE)", "signs": "differ, but only by RPBE's"}, "reaction_energy_eV": {"rev-vdW-DF2": 0.28, "r²SCAN+rVV10": 0.27, "optB88-vdW": 0.26, "RPBE": 0.22, "range": "0.06 eV, 23% of their mean size (0.02 eV without RPBE)", "signs": "agree"}, "rates": {"about": "By transition-state theory, at kT/h over the highest in free energy of the top and the two sides, with no tunnelling, diffusion or count of equivalent paths. Where two fragments meet, a constant is per site, and is to be multiplied by both coverages. The adsorbate's atoms vibrate harmonically on a rigid slab, with imaginary modes and those under 50 cm⁻¹ raised to that, which understates the entropy of what is loosely bound.", "°C": [200, 300, 400], "forward": {"rev-vdW-DF2_zero_point_change_to_the_top_eV": -0.16, "rev-vdW-DF2_prefactor_over_the_top_at_300_°C_per_s": "1.8e+13", "log10_rate_constant_per_s": {"rev-vdW-DF2": [1.0, 3.2, 4.8], "r²SCAN+rVV10": [1.4, 3.6, 5.1], "optB88-vdW": [0.1, 2.5, 4.1], "RPBE": [1.0, 3.2, 4.8], "range": [1.3, 1.1, 1.0], "range_without_RPBE": [1.3, 1.1, 1.0]}}, "backward": {"rev-vdW-DF2_zero_point_change_to_the_top_eV": -0.04, "rev-vdW-DF2_prefactor_over_the_top_at_300_°C_per_s": "3.5e+12", "log10_rate_constant_per_s": {"rev-vdW-DF2": [2.1, 4.0, 5.2], "r²SCAN+rVV10": [2.3, 4.1, 5.4], "optB88-vdW": [0.9, 3.0, 4.4], "RPBE": [1.4, 3.4, 4.8], "range": [1.4, 1.1, 1.0], "range_without_RPBE": [1.4, 1.1, 1.0]}}, "from_the_gas": {"about": "Of an ideal gas that is trapped at every collision, and then either leaves or takes this step, on 15 sites a nm².", "collisions_per_site_and_s_at_10_Pa": [11000.0, 9700.0, 9000.0], "log10_chance_per_collision": {"rev-vdW-DF2": [0.0, 0.0, -0.1], "r²SCAN+rVV10": [0.0, 0.0, 0.0], "optB88-vdW": [0.0, 0.0, -0.1], "RPBE": [-7.6, -7.2, -6.8], "range": [7.6, 7.2, 6.8], "range_without_RPBE": [0.0, 0.0, 0.1]}}}, "in_rev-vdW-DF2": {"apart": {"CH3C(CH2)NH2*": "C to 1 Al (×2); N to 1 Al", "CH2C(CH2)NH2*": "C to 1 Al (×2)", "H*": "H to 1 Al"}, "along_the_path": {"before": {"eV_against_the_top_on_the_structures_mesh": -0.42, "parting_C5–H8_Å": 1.12, "bonded": "C to 1 Al; N to 1 Al"}, "top": {"eV_against_the_top_on_the_structures_mesh": 0.0, "parting_C5–H8_Å": 1.55, "bonded": "C to 1 Al; H to 1 Al and 1 Cu; N to 1 Al"}, "after": {"eV_against_the_top_on_the_structures_mesh": -0.39, "parting_C5–H8_Å": 2.58, "bonded": "C to 1 Al; H to 1 Al and 1 Cu; N to 1 Al"}}, "at_the_top": {"bonds_to_the_slab_Å": {"C1–Al(s)": [2.13], "H8–Cu(s)": [1.84], "H8–Al(s)": [2.03], "N9–Al(s)": [2.13]}, "own_bonds_Å": {"C1–C4": 1.44, "C4–C5": 1.39, "C4–N9": 1.45}, "bader_charge_e": -0.83, "bader_charges_e": {"C1": -0.48, "C4": 0.27, "C5": -0.07, "N9": -1.2}, "work_function_eV": {"clean": 4.09, "with_it": 3.44}, "d_band_centre_of_the_bonded_atoms_when_clean_eV": -3.45, "largest_move_of_a_slab_atom_Å": 0.27, "wavenumbers_cm-1": "982i 99 104 132 232 304 350 401 423 501 572 603 690 774 855 907 940 983 1002 1040 1061 1127 1291 1375 1427 1528 1565 2972 3031 3045 3115 3297 3388", "structure_Å": "C1 0.00 0.00 2.21; H2 -0.17 -0.91 2.80; H3 1.05 0.31 2.26; C4 -0.96 1.03 2.50; C5 -2.30 0.77 2.74; H6 -2.55 -0.17 3.23; H7 -2.99 1.59 2.95; H8 -2.79 0.28 1.37; N9 -0.60 2.38 2.08; H10 -1.24 3.07 2.49; H11 0.35 2.61 2.40; Al(s) -0.22 -0.69 0.21; Cu(s) -2.76 -0.93 -0.01; Al(s) -3.82 1.25 -0.09; Al(s) -0.44 2.92 0.03"}}, "notes": ["No barrier was sought between the gas and its adsorbed state."], "run_times": ["a search for a fragment's poses with the learned potential PET-MAD (126 atoms): 1,105 s on 16 vCPUs (Intel Xeon).", "a search for a step's saddles with the learned potential PET-MAD (126 atoms): 1,409 s on 16 vCPUs (AMD EPYC).", "rev-vdW-DF2 search for a saddle and its ends in our DFT code, with the learned potential PET-MAD choosing the steps, 2 runs (126 atoms): 543 to 780 s each on 16 vCPUs (AMD EPYC).", "rev-vdW-DF2 relaxation of a slab in our DFT code (115 atoms): 109 s on 16 vCPUs (Intel Xeon).", "rev-vdW-DF2 single point on a slab in our DFT code, with a search for lower electronic states, 3 runs (115 to 126 atoms): 61 to 696 s each on 16 vCPUs (AMD EPYC, Intel Xeon).", "r²SCAN+rVV10 single point on a slab in our DFT code, with a search for lower electronic states, 2 runs (115 to 126 atoms): 171 to 229 s each on 16 vCPUs (AMD EPYC).", "optB88-vdW single point on a slab in our DFT code, with a search for lower electronic states, 2 runs (115 to 126 atoms): 112 to 266 s each on 16 vCPUs (Intel Xeon).", "RPBE single point on a slab in our DFT code, with a search for lower electronic states, 2 runs (115 to 126 atoms): 43 to 136 s each on 16 vCPUs (AMD EPYC, Intel Xeon).", "searches for saddles and their ends with a learned potential, and not DFT (126 atoms): 21 s on one shared H100.", "rev-vdW-DF2 force constants of an adsorbate by finite differences in our DFT code, 2 runs (126 atoms): 1,508 to 1,980 s each on 16 vCPUs (Intel Xeon)."]}